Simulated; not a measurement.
{"formula": "SrCuAs", "space_group": "P6_3/mmc", "property": "infrared spectrum", "method": {"name": "r²SCAN, from the harmonic vibrations at Γ and the Born charges", "program": "dft", "known_error": "In our tests of r²SCAN on 200 measured infrared and Raman lines of 41 crystals, half of the frequencies were within 1.6% and nine in ten within 7%, soft ones worst, but no intensity was compared with a measurement."}, "notes": ["By symmetry, the optical modes are 2E2g, seen in Raman spectra alone; 2A2u + 2E1u, seen in infrared spectra alone; and 2B1g + B2u + E2u, seen in neither.", "The lines are at their harmonic, transverse frequencies. Stability away from Γ wasn't calculated. Intensities are areas, averaged over directions and for a mole of the formula as it's written. A relative one has the largest as 100, and is null where symmetry forbids the line. Brackets give the direction of the field that is absorbed. Only the main shares of the kinetic energy are given. A line with no motion named may still stretch bonds."], "caution": "Some of these results are doubtful; see the notes after them.", "structure": {"cell": {"a": 4.248, "c": 8.566}, "sites": [["Sr", "2a", 0, 0, 0], ["Cu", "2c", "1/3", "2/3", 0.25], ["As", "2d", "1/3", "2/3", 0.75]], "relaxed_in": "r²SCAN", "starting_structure": "a calculated one from the Materials Project"}, "values": {"infrared_active_lines": 4, "strongest_line_cm-1": null}, "ground_state": {"method": "r²SCAN", "program": "dft", "energy_above_hull_meV_per_atom": 0, "magnetic_order": "none"}, "notes_on_the_results": {"notes": ["In r²SCAN the gap is only 0.11 eV, under the 0.3 eV that we ask of an infrared spectrum. So the spectrum's numbers are only as calculated, and none but the number of lines counts as a value.", "The Born charges, as means over directions and each element's atoms, are 2.48 for Sr, 0.43 for Cu and −2.92 for As.", "The remaining notes are on the crystal's structure and ground state.", "In r²SCAN, a gap as narrow as this crystal's is often half the real one, or less."]}, "run_times": {"this_property": ["r²SCAN DFPT Γ-point phonons, permittivity and Born charges with their ground state (6 atoms, 405 k-points, 405-point k-mesh for the density and further k-points of its own for the field's response): 66 s on 16 vCPUs (AMD EPYC)."]}}